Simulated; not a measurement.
{"film": "amorphous In–Ga–Zn oxide (In:Ga:Zn = 1:3:2)", "defect": "one H in an oxygen vacancy", "method": "Plane-wave PAW DFT in VASP 6.6.1, with the potentials In_d, Ga_d_GW, Zn, O and H, at 450 eV, in a periodic amorphous cell of about 72 metal atoms, made self-consistent at the one k-point (¼, ¼, ¼). Each run begins with a rough one in PBEsol, which in a charged cell gives a BRMIX warning, as it starts from neutral atoms. Every run is a single point at a structure that r²SCAN relaxed in our DFT code, in a cell that a learned potential had quenched. A defect's structure is a minimum from a search about one site. It needn't be the lowest there, nor its charge the stable one. The cell has one defect for about 100 O, and a uniform background cancels any charge. Its O are matched to the perfect film's by the least movement, which also names any vacant site, and a distance from the defect is from the nearest of that site and its H. r²SCAN and LAK are meta-GGAs, and HSE06 is a screened hybrid. A quadrupole coupling, as NMR sees it, is C_Q = eQV_zz/h, where V_zz is the largest principal value in size of the electric field gradient at the nucleus, with the atoms at rest and no spin. η is that tensor's asymmetry, from 0 to 1, and near 1 the sign of C_Q means little. Q is 2.85783 for ²H, −25.58 for ¹⁷O, 772 for ¹¹⁵In, 107 for ⁷¹Ga and 122 for ⁶⁷Zn, in mb (Pyykkö, Mol. Phys. 116, 1328, 2018), the last good to 8%. The cores are frozen, so their polarisation is left out. The atoms described are any H, any hydroxyl's O, the nearest metal to any H on metal and, where electrons are trapped, the nearby metal or pair of metals whose spheres gain most s electrons in r²SCAN. Beside an H, those must also match the metals that hold the electrons in our DFT code. If that leaves no O or no metal, the most changed one is added, which is that within 4 Å whose 1s level the defect moves most, up or down. In, Ga and Zn count as bonded to O within 2.65, 2.35 and 2.5 Å, and to H within 2.45, 2.2 and 2.25, and H to O within 1.3.", "film's_making": "The film is modelled by 8 cubic, periodic and stoichiometric cells of 168 atoms, with no surface and no hydrogen of their own. A learned potential cooled each from a melt, at 10 K/ps from 1,900 to 700 K, at no pressure. r²SCAN relaxed the cells to zero pressure, though a cube keeps a shear stress of about 1 GPa, and aged them: it put a vacancy (neutral, and +2) or a proton at each O, or a hydride beside each metal atom, relaxed, undid that and relaxed again, and kept any form that was over 0.04 eV lower with no O–O or metal–metal bond. A wider search can still find lower ones. A sputtered or ALD film isn't made so, and its structure may differ.", "known_errors": "Against PySCF's r²SCAN with all electrons in 11 small molecules, the gradients at In, Ga and Zn were on average 10 to 12% too small with the usual potentials, and 2 to 4% with semicore ones, which free the next s and p shells. With either they were about 4% too small at O, and 3% too large at H. In four cells of amorphous InGaZnO₄, semicore potentials raised In's by 10%, Ga's by 9% and Zn's by 4%. No value here is corrected for that. In five defects' cells with the usual potentials, a cutoff of 600 eV or four k-points moved an element's in r²SCAN by under 1% on average. No larger cell was tried, and no second code has repeated a film.", "lab_check": "Against seven measured couplings of Zn, Ga and O in crystalline oxides and hydroxides, r²SCAN's median miss was 20%, which misses our bar of 15%, LAK's 20% and HSE06's 18%. r²SCAN's were 20 to 26% too small at three Ga, 43% at the one Zn, and up to 17% too large at three O. With semicore potentials, which we tried afterwards, its median miss was 18%. We found none at In or H, or in a film.", "series": "Quadrupole couplings: single H atoms in oxygen vacancies in amorphous In–Ga–Zn oxide (In:Ga:Zn = 1:3:2)", "cell": {"name": "cell 3, site 156", "atoms_with_no_defect": "In12 Ga36 Zn24 O96", "side_Å": 12.78, "film's_density_g/cm³": 5.48}, "charge": "+1", "hydrogen_is": "H on metal", "metals_about_the_vacant_site_in_the_perfect_film": "Ga3", "atoms_within_4_Å_of_the_defect_or_described_below,_by_their_numbers_in_this_cell,_xyz_in_Å": "the vacant site: 0.19 0.32 -0.21; H 167: 0.00 0.00 0.00; Ga 13: -1.43 -0.10 0.83; Ga 32: -0.09 -0.21 -1.84; Ga 24: 1.73 1.93 -0.49; O 148: 1.35 0.93 -2.19; O 121: 2.22 1.18 1.15; O 117: 0.13 2.93 -0.13; O 149: -2.47 -1.01 -0.43; O 120: 0.08 -1.96 -1.98; O 157: -2.01 1.55 1.27; O 73: -1.54 0.63 -2.49; O 78: 2.40 -1.89 0.49; O 109: -1.97 -1.28 2.09; Ga 19: 3.24 -0.40 1.24; Ga 42: -1.21 3.23 1.12; Zn 53: -0.92 -3.24 -1.01; O 140: 0.63 -1.83 2.97; Ga 16: -3.15 -0.02 -1.81; O 81: 3.72 1.01 -1.13; Ga 39: 1.73 -2.90 1.93; Ga 43: 3.16 0.28 -2.74; O 160: 2.15 3.46 -1.50", "nuclei": [{"nucleus": "²H of atom 167", "is": "an H on metal", "neighbours_(and_how_many_O_each_metal_has)": "Ga at 1.65 Å (3 O), Ga at 1.85 Å (3 O); nearest O at 2.70 and 2.74 Å", "C_Q_MHz": {"r²SCAN": 0.061, "LAK": 0.064, "HSE06": 0.063}, "η": {"r²SCAN": 0.42, "LAK": 0.42, "HSE06": 0.43}}, {"nucleus": "¹⁷O of atom 148", "is": "the most changed O within 4 Å", "neighbours_(and_how_many_O_each_metal_has)": "Ga at 1.87 Å (3 O), Ga at 2.00 Å (5 O), Ga at 2.01 Å (5 O), In at 2.42 Å (6 O)", "from_the_defect_Å": 2.38, "in_the_perfect_film": "Ga at 1.85 Å (4 O), Ga at 1.86 Å (4 O), In at 2.15 Å (5 O)", "moved_from_there_Å": 0.58, "in_the_perfect_film_in_r²SCAN": {"C_Q_MHz": 4.45, "η": 0.69}, "C_Q_MHz": {"r²SCAN": 3.53, "LAK": 3.36, "HSE06": 3.64}, "η": {"r²SCAN": 0.83, "LAK": 0.84, "HSE06": 0.84}}, {"nucleus": "⁷¹Ga of atom 13", "is": "the nearest metal to an H on metal", "neighbours": "O at 1.81, 1.82 and 1.87 Å; H at 1.65 Å; nearest metal Ga at 2.81 Å", "from_the_defect_Å": 1.65, "in_the_perfect_film": "O at 1.83, 1.84, 1.86 and 1.88 Å; nearest metal Ga at 2.83 Å", "moved_from_there_Å": 0.14, "in_the_perfect_film_in_r²SCAN": {"C_Q_MHz": 20.2, "η": 0.36}, "C_Q_MHz": {"r²SCAN": 20.2, "LAK": 20.3, "HSE06": 21.1}, "η": {"r²SCAN": 0.42, "LAK": 0.41, "HSE06": 0.43}}], "other_atoms_within_4_Å": {"columns": "the atom (and its neighbours), its distance from the defect in Å, C_Q in MHz in the perfect film in r²SCAN, the same here in r²SCAN, LAK and HSE06, and η here in r²SCAN", "rows": ["Ga 32 (3 O and 1 H, was 4 O) 1.73 -18.6 37.0 36.9 38.5 0.75", "Ga 24 (5 O, was 4 O) 2.24 28.1 -22.8 -23.0 -23.7 0.62", "O 121 (Ga2Zn) 2.59 6.15 5.98 5.63 6.14 0.70", "O 117 (Ga3) 2.62 4.17 4.66 4.27 4.91 0.64", "O 149 (Ga3) 2.70 3.75 3.67 3.50 3.81 0.93", "O 120 (GaZn2) 2.78 5.58 5.82 5.38 6.01 0.62", "O 157 (Ga2Zn) 2.84 5.21 5.05 4.69 5.22 0.55", "O 73 (Ga2Zn) 2.88 4.88 4.94 4.49 5.19 0.67", "O 78 (Ga2Zn) 3.10 6.23 5.94 5.65 6.06 0.70", "O 109 (Ga2Zn) 3.15 5.67 5.53 5.10 5.77 0.30", "Ga 19 (4 O) 3.45 -7.8 -7.7 -7.6 -7.9 0.69", "Ga 42 (4 O) 3.50 -16.1 18.8 18.9 19.4 0.93", "Zn 53 (4 O) 3.51 26.6 25.0 25.5 25.3 0.65", "O 140 (Ga2Zn) 3.54 -4.63 -4.57 -4.30 -4.77 0.94", "Ga 16 (4 O) 3.64 15.9 16.5 16.5 17.1 0.50", "O 81 (InGa3, was InGa2) 3.71 -2.76 2.78 2.66 2.85 0.35", "Ga 39 (4 O) 3.89 33.0 32.8 32.8 33.7 0.14", "Ga 43 (5 O, was 4 O) 3.90 -14.2 24.9 25.0 25.7 0.91", "O 160 (In2Ga2, was InGa2) 3.92 3.15 2.15 2.06 2.28 0.64"]}, "run_times": ["r²SCAN ground state, with core levels and field gradients, in VASP, 2 runs (168 atoms): 757 to 865 s each on 16 vCPUs (AMD EPYC).", "LAK ground state, with core levels and field gradients, in VASP (168 atoms): 770 s on 16 vCPUs (AMD EPYC).", "HSE06 ground state, with core levels and field gradients, in VASP (168 atoms): 3,505 s on 16 vCPUs (AMD EPYC)."]}